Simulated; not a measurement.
{"formula": "Zn2P2S6", "space_group": "C2/m", "property": "relaxed structure and ground state", "method": {"name": "HSEsol", "program": "dft", "in_general": "The crystal is relaxed with density functional theory in a plane-wave PAW code, using HSEsol, a hybrid of PBEsol with a quarter of exact exchange at short range, with spin. DFT starts from a learned potential's guess (PET-MAD or PET-OMat) where that lies near the starting structure, and from the starting structure too where the guess goes far. A few collinear magnetic orders are tried wherever a moment survives, and the relaxation keeps the starting symmetry unless such an order lowers it. All this is at 0 K, for perfectly ordered crystals, without zero-point energy, spin–orbit coupling, a Hubbard U or long-range dispersion forces. Here r²SCAN relaxes each crystal first and searches its magnetic orders. HSEsol then relaxes it again on a coarser k-mesh, and its energy is corrected to the usual mesh by the change that r²SCAN shows between the two. In HSE06, where we tested it, that leaves an error of about 2 meV per atom in an insulator, and up to 20 in a metal. Where both functionals give a crystal no moments and a gap of over 0.15 eV, and r²SCAN shows that the coarser mesh displaces its structure, that is corrected in the same way.", "caveats": ["HSEsol keeps HSE06's screening length, which HSE06's authors chose partly by its agreement with 13 solids' measured band gaps, and this crystal may have been among them."]}, "notes": ["Its formula, as written here, counts as 2 formula units."], "values": {"volume_Å3_per_atom": 20.23, "density_g_per_cm3": 3.16, "formation_energy_eV_per_atom": -0.53, "band_gap_eV": 3.17, "least_direct_gap_eV": 3.54, "magnetic_order": "none"}, "structure": {"cell": {"a": 5.914, "b": 10.246, "c": 6.957, "beta": 106.31}, "sites": [["Zn", "4g", 0, 0.167, 0], ["P", "4i", 0.4456, 0, 0.8373], ["S", "4i", 0.2481, 0, 0.2379], ["S", "8j", 0.2446, 0.3345, 0.2378]], "relaxed_in": "HSEsol", "starting_structure": "a calculated one from the Materials Project", "before_relaxation": {"space_group": "C2/m", "cell": {"a": 6.011, "b": 10.41, "c": 7.493, "beta": 105.37}, "sites": [["Zn", "4g", 0, 0.167, 0], ["P", "4i", 0.4493, 0, 0.847], ["S", "4i", 0.245, 0, 0.2236], ["S", "8j", 0.2384, 0.3355, 0.2238]]}}, "notes_on_the_results": {"notes": ["Relaxed Zn₂P₂S₆ (its formula unit is taken as ZnPS₃): space group C2/m, 10 atoms in the primitive cell, 20.23 Å³ per atom, 3.16 g/cm³", "Neighbours: Zn has 6 S (2 at 2.53 and 4 at 2.54 Å) [ZnS₆ octahedron, angles 85 to 95°]. P has 3 S at 2.02 Å and 1 P at 2.17 Å. S1 has 1 P at 2.02 Å and 2 Zn at 2.54 Å. S2 has 1 P at 2.02 Å and 2 Zn at 2.53 and 2.54 Å. The shortest Zn–Zn distance is 3.41 Å.", "The strongest bonds, judged by their lengths, form layers, and the shortest contact between those is P–S at 4.00 Å.", "Formation energy: −0.530 eV per atom, from hcp Zn (space group P6_3/mmc), black P (space group Cmce; measured enthalpies usually start from red P or else from white P, which lies higher) and orthorhombic S₈ (space group Fddd).", "Magnetism: no moments.", "r²SCAN had relaxed the crystal to 20.78 Å³ per atom.", "Band gap (HSEsol): 3.17 eV, indirect, from a point near k = (0.33, 1, −0.4) to Γ. The least direct gap is 3.54 eV, at a point near k = (0.33, 1, −0.4). On this structure r²SCAN's gap is 2.62 eV, and its least direct gap is 2.92 eV. Here k is in the reciprocal axes of the conventional cell."]}, "run_times": {"this_calculation": ["r²SCAN single point, 3 runs (10 atoms): from 4 s (30 k-points) to 9 s (245 k-points) on 4 vCPUs (AMD EPYC), summing to 20 s.", "r²SCAN relaxation (10 atoms, 48 k-points, 9 steps): 12 s on 4 vCPUs (AMD EPYC).", "r²SCAN relaxation (10 atoms, 200 k-points, 2 steps): 6 s on 16 vCPUs (AMD EPYC).", "HSEsol relaxation (10 atoms, 30 k-points, 6 steps): 2.3 min on 16 vCPUs (AMD EPYC).", "r²SCAN single point with band energies, 4 runs (10 atoms, 48 k-points): from 4 s (bands at 7 k-points) to 9 s (bands at 98 k-points) on 4 vCPUs (AMD EPYC), summing to 23 s.", "HSEsol single point with band energies (10 atoms, 48 k-points, bands at 5 k-points): 39 s on 16 vCPUs (AMD EPYC).", "Together these used 53 vCPU-minutes."]}}